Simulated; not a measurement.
{"formula": "ZnGeSe2", "space_group": "P3m1", "property": "refractive index and optical absorption", "method": {"name": "r²SCAN+rVV10 by independent particles, moved to HSE06's gap, without excitons, local fields, phonons or spin–orbit coupling", "program": "dft", "known_error": "In our tests on 54 crystals with direct gaps over 1.2 eV, it missed the refractive index measured below the gap by 3% on average, while Abbe numbers were about a quarter too high, and absorption near the edge was often only half the measured."}, "notes": ["Local fields would lower the index and the absorption most for light polarised perpendicular to its layers. In our tests on four layered semiconductors, that index less the one within the layers was 0.2 to 0.6 too high, so a large birefringence may be half the real one, and a small one many times too small or of the wrong sign.", "The onsets share the error of HSE06's gap. In our tests on 150 semiconductors to which it gave 1 to 4 eV, HSE06 missed the measured gap by 0.3 eV on average, and was up to about 1 eV too narrow in ionic ones.", "The remaining notes are on the crystal's structure and ground state.", "The gap in r²SCAN+rVV10 is typically 20 to 30% too narrow, by our tests."], "caution": "Some of these results are doubtful; see the notes after them.", "values": {"refractive_index_at_long_wavelengths": 3.23, "electronic_permittivity": 10.5, "refractive_index_at_589_nm": 4.16, "refractive_index_at_589_nm_by_polarisation": {"across c": 4.19, "along c": 4.1}, "birefringence_at_long_wavelengths": 0.115, "birefringence_at_589_nm": 0.097, "abbe_number": null, "onset_of_direct_absorption_at_1_per_μm_eV": 1.9, "onset_above_band_gap_eV": 0.25, "onset_of_direct_absorption_at_10_per_μm_eV": 2.13, "direct_absorption_at_589_nm_per_μm": 7.2, "efficiency_of_an_ideal_solar_cell_0.5_μm_thick_by_direct_absorption_percent": 20.8}, "structure": {"cell": {"a": 3.956, "c": 6.824}, "sites": [["Zn", "1a", 0, 0, 0], ["Ge", "1b", "1/3", "2/3", 0.4452], ["Se", "1a", 0, 0, 0.6378], ["Se", "1c", "2/3", "1/3", 0.1261]], "relaxed_in": "r²SCAN+rVV10", "starting_structure": "a calculated one from the Alexandria database"}, "ground_state": {"method": "r²SCAN+rVV10", "program": "dft", "energy_above_hull_meV_per_atom": 82, "magnetic_order": "none"}, "notes_on_the_results": {"notes": ["Every transition is moved up by 0.29 eV, which makes the least direct gap 1.87 eV, as in HSE06. The band gap in HSE06 is 1.65 eV, and without phonons nothing is absorbed between the two.", "The transition across r²SCAN+rVV10's least direct gap, at A, is weak: its Kane energy 2|p|²/m is 0.83 eV, as a mean over polarisations (0.00 across c and 2.5 along c). The first transition at that point whose mean Kane energy is 1 eV or more lies 0.84 eV higher.", "The polarisations' onsets lie close together: their spread, from where one reaches 1 per μm to where all do, is 0.07 eV.", "Up to 9 eV, the mean ε₂, smoothed by 0.1 eV, has peaks of 13 at 3.1 eV, 17 at 3.9 eV and 17 at 4.5 eV.", "Light of 589 nm lies above the direct gap, so the index there is the real part of a complex one, which we haven't tested and which can change fast with the wavelength. The mean index rises by 0.2263 from 656 to 486 nm, for an Abbe number of 14.0, which doesn't count, since the crystal absorbs at or near those wavelengths.", "Sunlight (AM1.5G) offers 24.1 mA/cm² above the band gap of 1.65 eV, of which a film 500 nm thick on a mirror, with no reflection at its front, absorbs 16.9 by direct transitions. With only the radiative loss of a perfect absorber with that gap, a film's efficiency would be 20.8%.", "Spin–orbit coupling, which is left out, narrows the band gap by 0.07 eV, and may move the onsets by as much."]}, "run_times": {"this_property": ["HSE06 single point with band energies (4 atoms, 196 k-points, bands at 6 k-points): 25 s on 16 vCPUs (AMD EPYC).", "r²SCAN+rVV10 single point with independent-particle optics (4 atoms, 196 k-points, 47 bands, k·p interpolation between the k-points): 19 s on 4 vCPUs (AMD EPYC).", "r²SCAN+rVV10 single point with independent-particle optics (4 atoms, 196 k-points, 1 k-point for the optics, 8 empty bands): 14 s on 4 vCPUs (AMD EPYC).", "Together these used 8.9 vCPU-minutes."]}}